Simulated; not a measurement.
{"material": "VPt₃ on AlGaN₂(0001)", "family": "contacts to nitride semiconductors", "design": {"semiconductor": "AlGaN2", "face": "(0001)", "contact": "VPt3"}, "name": "VPt₃ on AlGaN₂(0001)", "semiconductor": "AlGaN2", "semiconductor_face": "(0001)", "contact": "VPt3", "contact_structure": "relaxed from COD 2311011", "contact_space_group": "I4/mmm", "spin": "none, so any magnetic order is left out", "terminating_element": null, "segregated_element": null, "method": "Periodic cells of alternating semiconductor and contact, each with two interfaces and its own orientation of the contact, which takes the strain. The learned potential PET-MAD chose each cell's endings and arrangement. Our DFT code then relaxed all but the semiconductor's middle in r²SCAN (PAW, 480 eV). A barrier joins r²SCAN's Fermi level to the bulk's HSE06 band edges through the electrostatic potential in that middle, with spin–orbit coupling in the valence edge. It is the named face's, and the interface energy is the mean of that face's and the opposite one's. The interface energy is against the bulk semiconductor and the strained contact, whose strain energy is the learned potential's, at the chemical potentials given, which are in the middle of any range that is left free, and against the pure element for any added atoms. That with no reservoir has each cell at the potentials that favour it least, of those that the two crystals allow with the difference between the two mixed elements held as given. A relaxation has settled once its forces are under 0.12 eV/Å and the next step promises under 0.03 eV, or once they are under 0.35 eV/Å and two steps have gained under 0.03 eV.", "check_against_measurements": {"summary": "This method failed its comparison with measurements on such contacts. Against published electron barriers of 13 contacts on GaN and AlN, it was 1.16 eV off (root mean square), though studies of n-type and p-type layers differ by more than that among themselves. Within one study, the difference between two contacts was 1.00 eV off, which is worse than the 0.42 eV of predicting none. AlGaN₂, BN, most compounds and interface energies are unchecked. That comparison came before the search was made to favour stoichiometric faces, and a rerun of most of its cases was still worse than predicting none. The calculated gaps of GaN and AlN are 3.15 and 5.61 eV, against a measured 3.43 (Liu et al., MRS Proceedings) and 6.02 (Physical Review B 82, 075208, 2010). So these values are this method's, and aren't known to be a real contact's.", "properties": {}}, "notes": ["across this face the ordered alloy is a stack of pure planes, and each face is tried with only three of its four endings, so which parent compound's layer the contact meets, and a surplus of up to a plane, needn't be a preference", "on this polar face the barrier is rough, as the potential's slope in the semiconductor's middle is followed in a straight line to the face", "every interface is clean and at 0 K; the search lets the outer 3 to 4 Å of each crystal mix, which for a reactive metal can take up most or all of the contact, as that may be only 11 Å thick", "the search is short and can miss the lowest arrangement, and the barriers have no image lowering or band bending", "the k-mesh is shifted to leave out the zone's centre, so states at a band's very edge aren't sampled; a negative barrier means that the Fermi level lies in the band, and its size is rough", "VASP supplied the band edges' small steps from the k-mesh to the true extrema, and the spin–orbit shift", "the two mixed elements' chemical potentials differ as the energies of formation of AlN and GaN do, or as nearly as the contact allows", "in choosing the cells, any more or less N than a stoichiometric face has was priced at whichever end of the semiconductor's range of chemical potentials favours it least", "AlGaN₂ is an ordered crystal, which stands for the alloy with equal parts", "the search could add or remove outer atoms, so the element that meets the contact needn't be the one that usually ends this face"], "electron_barrier_eV": 1.52, "hole_barrier_eV": 2.67, "hse06_band_gap_eV": 4.18, "interface_energy_J_per_m2": 1.59, "interface_energy_with_no_reservoir_J_per_m2": 2.02, "values_are": "means over the cells", "cells_without_a_result": 0, "barrier_standard_error_eV": 0.52, "barrier_standard_error_is": "from these cells' scatter", "chemical_potentials_against_the_elements_eV": {"Al": -2.6, "Ga": -0.65, "N": -0.65, "V": -0.98, "Pt": -0.33}, "cells": [{"contact_face": "(112)", "contact_strains_percent": [-0.3, -1.2], "area_angstrom2": 51.4, "formula": "Al24Ga29N53Pt34V13", "electron_barrier_eV": 1.0, "hole_barrier_eV": 3.18, "interface_energy_J_per_m2": 1.85, "rough_electron_barrier_at_the_opposite_face_eV": 2.05, "k_mesh": [6, 4, 1], "largest_force_eV_per_angstrom": 0.099, "relaxation_settled": true, "thickest_mixed_layer_angstrom": 0.2, "contact_atoms": 47, "contact_atoms_over_3.6_angstrom_from_the_semiconductors": 32, "structure_from_the_learned_potential": {"lattice_angstrom": [[0.0, 5.448, 0.0], [-9.436, 0.0, 0.0], [-4.288, -0.932, 36.824]], "species": ["V", "V", "Pt", "Pt", "Pt", "Pt", "Pt", "Pt", "Pt", "Pt", "V", "Pt", "Pt", "V", "N", "N", "N", "N", "N", "N", "Ga", "Ga", "Ga", "Ga", "Ga", "Ga", "N", "N", "N", "N", "N", "N", "Al", "Al", "Al", "Al", "Al", "Al", "N", "N", "N", "N", "N", "N", "Ga", "Ga", "Ga", "Ga", "Ga", "Ga", "N", "N", "N", "N", "N", "N", "Al", "Al", "Al", "Al", "Al", "Al", "N", "N", "N", "N", "N", "N", "Ga", "Ga", "Ga", "Ga", "Ga", "Ga", "N", "N", "N", "N", "N", "N", "Al", "Al", "Al", "Al", "Al", "Al", "N", "N", "N", "N", "N", "N", "Ga", "Ga", "Ga", "Ga", "Ga", "Ga", "Al", "Al", "N", "N", "N", "N", "N", "N", "Al", "Al", "Al", "Al", "N", "N", "N", "N", "Ga", "V", "Ga", "Ga", "Ga", "Ga", "N", "Pt", "Pt", "V", "Pt", "Pt", "Pt", "Pt", "V", "Pt", "Pt", "Pt", "Pt", "Pt", "Pt", "V", "V", "V", "V", "Pt", "Pt", "Pt", "Pt", "Pt", "Pt", "V", "V", "Pt", "Pt", "Pt", "Pt", "Pt", "Pt"], "cartesian_positions_angstrom": [[-3.779, 1.071, -14.726], [-8.508, 1.059, -14.668], [-8.528, 3.726, -14.738], [-3.833, 3.78, -14.724], [-6.134, 2.321, -14.752], [-6.163, 5.097, -14.665], [-1.412, 2.31, -14.575], [-1.431, 5.086, -14.508], [-8.866, 5.14, -12.551], [-3.468, 5.282, -12.517], [-2.266, 3.07, -12.467], [-7.536, 2.553, -12.49], [-4.707, 2.526, -12.471], [-6.38, 0.371, -12.339], [-1.623, 2.746, -10.704], [-9.412, 5.453, -10.532], [-6.269, 0.0, -10.515], [-3.151, 0.008, -10.446], [-7.859, 2.722, -10.44], [-4.722, 2.698, -10.384], [-0.026, 1.822, -9.962], [-1.553, 4.565, -9.906], [-3.146, 1.804, -9.833], [-7.873, 4.538, -9.842], [-4.698, 4.524, -9.829], [-6.301, 1.828, -9.775], [-0.02, 1.823, -7.961], [-1.566, 4.532, -7.942], [-3.13, 1.818, -7.89], [-7.858, 4.543, -7.894], [-4.723, 4.538, -7.877], [-6.294, 1.805, -7.851], [-0.003, 0.011, -7.342], [-7.884, 2.721, -7.321], [-3.137, 5.442, -7.32], [-1.563, 2.728, -7.322], [-4.712, 2.721, -7.296], [-6.292, 5.438, -7.285], [-6.293, 5.444, -5.41], [-7.873, 2.723, -5.434], [-3.141, 5.447, -5.434], [-4.716, 2.722, -5.418], [-0.004, 0.006, -5.449], [-1.57, 2.728, -5.436], [-7.872, 4.54, -4.759], [-9.44, 1.815, -4.757], [-4.714, 4.54, -4.753], [-6.296, 1.818, -4.756], [-1.57, 4.542, -4.759], [-3.141, 1.815, -4.758], [-7.864, 4.54, -2.798], [-9.436, 1.816, -2.798], [-4.718, 4.54, -2.798], [-6.291, 1.816, -2.798], [-1.573, 4.54, -2.798], [-3.145, 1.816, -2.798], [-6.291, 5.448, -2.226], [-7.864, 2.724, -2.226], [-3.145, 5.448, -2.226], [-4.718, 2.724, -2.226], [0.0, 0.0, -2.226], [-1.573, 2.724, -2.226], [-6.291, 5.448, -0.334], [-7.864, 2.724, -0.334], [-3.145, 5.448, -0.334], [-4.718, 2.724, -0.334], [0.0, 0.0, -0.334], [-1.573, 2.724, -0.334], [-7.864, 4.54, 0.334], [-9.436, 1.816, 0.334], [-4.718, 4.54, 0.334], [-6.291, 1.816, 0.334], [-1.573, 4.54, 0.334], [-3.145, 1.816, 0.334], [-7.864, 4.54, 2.3], [-9.436, 1.816, 2.3], [-4.718, 4.54, 2.3], [-6.291, 1.816, 2.3], [-1.573, 4.54, 2.3], [-3.145, 1.816, 2.3], [-6.291, 5.448, 2.872], [-7.864, 2.724, 2.872], [-3.145, 5.448, 2.872], [-4.718, 2.724, 2.872], [0.0, 0.0, 2.872], [-1.573, 2.724, 2.872], [-6.312, 5.442, 4.765], [-7.889, 2.731, 4.777], [-3.122, 5.439, 4.767], [-4.718, 2.726, 4.87], [-0.006, 0.003, 4.781], [-1.55, 2.734, 4.777], [-7.887, 4.54, 5.434], [-9.44, 1.803, 5.452], [-4.716, 4.608, 5.374], [-6.354, 1.796, 5.367], [-1.554, 4.535, 5.458], [-3.078, 1.793, 5.378], [-4.714, 2.727, 7.384], [0.001, -0.006, 8.038], [-3.131, 1.807, 7.38], [-1.565, 4.541, 7.438], [-7.87, 4.542, 7.41], [-9.434, 1.798, 7.438], [-6.303, 1.807, 7.382], [-4.721, 4.565, 7.385], [-6.301, -0.0, 7.959], [-7.866, 2.726, 7.956], [-3.14, 0.003, 7.997], [-1.574, 2.72, 8.006], [-3.157, 5.452, 9.851], [-1.59, 2.69, 9.867], [-6.356, 5.432, 9.842], [-7.83, 2.779, 9.843], [-4.696, 4.732, 10.775], [-7.806, 4.489, 10.562], [-3.005, 1.725, 10.785], [-9.444, 1.858, 10.714], [-1.628, 4.457, 10.722], [-6.448, 1.734, 10.819], [-9.367, 5.411, 10.014], [-4.755, 2.788, 12.239], [-7.182, 4.244, 12.905], [-9.522, 0.096, 13.282], [-9.539, 2.83, 12.972], [-2.446, 4.254, 13.069], [-2.468, 1.464, 13.177], [-7.197, 1.438, 13.132], [-4.774, 0.132, 13.27], [-5.609, 4.106, 15.237], [-0.879, 4.134, 15.356], [-0.886, 1.431, 15.387], [-5.615, 1.456, 15.343], [-7.952, 5.485, 15.365], [-3.266, 0.038, 15.398], [-7.98, 2.805, 15.335], [-3.293, 2.792, 15.344], [-1.724, 0.075, 17.641], [-6.425, 0.069, 17.63], [-6.454, 2.819, 17.581], [-1.749, 2.803, 17.586], [-4.11, 1.428, 17.64], [-8.789, 1.437, 17.623], [-4.114, 4.16, 17.626], [-8.802, 4.165, 17.637], [-9.584, 2.762, 19.828], [-4.872, 2.815, 19.927], [-4.879, 0.063, 19.959], [-9.594, 0.06, 19.88], [-2.518, 4.166, 19.838], [-7.22, 4.157, 19.883], [-2.524, 1.445, 19.844], [-7.216, 1.442, 19.869]]}, "structure_relaxed_in_r2scan": {"lattice_angstrom": [[0.0, 5.448, 0.0], [-9.436, 0.0, 0.0], [-4.174, -0.851, 36.697]], "species": ["V", "V", "Pt", "Pt", "Pt", "Pt", "Pt", "Pt", "Pt", "Pt", "V", "Pt", "Pt", "V", "N", "N", "N", "N", "N", "N", "Ga", "Ga", "Ga", "Ga", "Ga", "Ga", "N", "N", "N", "N", "N", "N", "Al", "Al", "Al", "Al", "Al", "Al", "N", "N", "N", "N", "N", "N", "Ga", "Ga", "Ga", "Ga", "Ga", "Ga", "N", "N", "N", "N", "N", "N", "Al", "Al", "Al", "Al", "Al", "Al", "N", "N", "N", "N", "N", "N", "Ga", "Ga", "Ga", "Ga", "Ga", "Ga", "N", "N", "N", "N", "N", "N", "Al", "Al", "Al", "Al", "Al", "Al", "N", "N", "N", "N", "N", "N", "Ga", "Ga", "Ga", "Ga", "Ga", "Ga", "Al", "Al", "N", "N", "N", "N", "N", "N", "Al", "Al", "Al", "Al", "N", "N", "N", "N", "Ga", "V", "Ga", "Ga", "Ga", "Ga", "N", "Pt", "Pt", "V", "Pt", "Pt", "Pt", "Pt", "V", "Pt", "Pt", "Pt", "Pt", "Pt", "Pt", "V", "V", "V", "V", "Pt", "Pt", "Pt", "Pt", "Pt", "Pt", "V", "V", "Pt", "Pt", "Pt", "Pt", "Pt", "Pt"], "cartesian_positions_angstrom": [[-3.791, 1.025, -14.738], [-8.498, 0.987, -14.665], [-8.528, 3.705, -14.704], [-3.829, 3.724, -14.724], [-6.139, 2.288, -14.737], [-6.159, 5.071, -14.619], [-1.412, 2.258, -14.536], [-1.45, 5.037, -14.522], [-8.889, 5.172, -12.556], [-3.435, 5.294, -12.519], [-2.249, 3.104, -12.488], [-7.569, 2.49, -12.482], [-4.693, 2.523, -12.463], [-6.272, 0.396, -12.352], [-1.63, 2.765, -10.695], [-9.4, 5.461, -10.508], [-6.269, 0.011, -10.498], [-3.158, 0.017, -10.417], [-7.862, 2.722, -10.421], [-4.731, 2.716, -10.37], [-0.035, 1.833, -9.956], [-1.553, 4.582, -9.907], [-3.151, 1.82, -9.837], [-7.862, 4.545, -9.85], [-4.705, 4.537, -9.82], [-6.305, 1.832, -9.771], [-0.021, 1.825, -7.937], [-1.564, 4.533, -7.919], [-3.131, 1.822, -7.87], [-7.855, 4.543, -7.875], [-4.724, 4.54, -7.851], [-6.293, 1.805, -7.827], [-0.001, 0.01, -7.347], [-7.882, 2.723, -7.326], [-3.135, 5.445, -7.326], [-1.565, 2.729, -7.321], [-4.712, 2.722, -7.298], [-6.292, 5.438, -7.284], [-6.292, 5.444, -5.398], [-7.872, 2.723, -5.425], [-3.14, 5.448, -5.426], [-4.715, 2.722, -5.407], [-0.001, 0.006, -5.439], [-1.57, 2.729, -5.423], [-7.871, 4.539, -4.765], [-9.438, 1.815, -4.764], [-4.712, 4.54, -4.76], [-6.296, 1.818, -4.763], [-1.568, 4.543, -4.766], [-3.14, 1.815, -4.764], [-7.864, 4.54, -2.798], [-9.436, 1.816, -2.798], [-4.718, 4.54, -2.798], [-6.291, 1.816, -2.798], [-1.573, 4.54, -2.798], [-3.145, 1.816, -2.798], [-6.291, 5.448, -2.226], [-7.864, 2.724, -2.226], [-3.145, 5.448, -2.226], [-4.718, 2.724, -2.226], [0.0, 0.0, -2.226], [-1.573, 2.724, -2.226], [-6.291, 5.448, -0.334], [-7.864, 2.724, -0.334], [-3.145, 5.448, -0.334], [-4.718, 2.724, -0.334], [0.0, 0.0, -0.334], [-1.573, 2.724, -0.334], [-7.864, 4.54, 0.334], [-9.436, 1.816, 0.334], [-4.718, 4.54, 0.334], [-6.291, 1.816, 0.334], [-1.573, 4.54, 0.334], [-3.145, 1.816, 0.334], [-7.864, 4.54, 2.3], [-9.436, 1.816, 2.3], [-4.718, 4.54, 2.3], [-6.291, 1.816, 2.3], [-1.573, 4.54, 2.3], [-3.145, 1.816, 2.3], [-6.291, 5.448, 2.872], [-7.864, 2.724, 2.872], [-3.145, 5.448, 2.872], [-4.718, 2.724, 2.872], [0.0, 0.0, 2.872], [-1.573, 2.724, 2.872], [-6.296, 5.443, 4.768], [-7.873, 2.724, 4.771], [-3.14, 5.445, 4.771], [-4.718, 2.723, 4.772], [-0.006, 0.003, 4.763], [-1.567, 2.728, 4.774], [-7.878, 4.544, 5.424], [-9.44, 1.808, 5.445], [-4.716, 4.543, 5.418], [-6.298, 1.814, 5.41], [-1.565, 4.542, 5.448], [-3.139, 1.815, 5.424], [-4.723, 2.716, 7.905], [0.0, 0.006, 8.027], [-3.153, 1.819, 7.392], [-1.56, 4.55, 7.413], [-7.881, 4.545, 7.384], [-9.435, 1.812, 7.418], [-6.291, 1.812, 7.385], [-4.724, 4.53, 7.392], [-6.302, -0.008, 7.936], [-7.862, 2.731, 7.94], [-3.145, -0.001, 7.98], [-1.577, 2.729, 7.989], [-3.148, 5.451, 9.834], [-1.569, 2.714, 9.845], [-6.35, 5.413, 9.817], [-7.81, 2.79, 9.825], [-4.692, 4.639, 10.713], [-7.795, 4.499, 10.533], [-3.041, 1.758, 10.709], [-9.428, 1.873, 10.693], [-1.623, 4.486, 10.706], [-6.317, 1.78, 10.719], [-9.362, 5.43, 9.992], [-4.693, 2.754, 12.31], [-7.109, 4.255, 12.802], [-9.48, 0.097, 13.201], [-9.48, 2.874, 12.915], [-2.426, 4.226, 13.052], [-2.4, 1.443, 13.091], [-7.157, 1.449, 13.039], [-4.731, 0.13, 13.17], [-5.543, 4.119, 15.144], [-0.815, 4.176, 15.263], [-0.815, 1.446, 15.278], [-5.538, 1.47, 15.242], [-7.869, 5.504, 15.28], [-3.209, 0.065, 15.334], [-7.913, 2.827, 15.239], [-3.239, 2.8, 15.271], [-1.661, 0.096, 17.543], [-6.352, 0.096, 17.522], [-6.384, 2.857, 17.466], [-1.689, 2.837, 17.461], [-4.046, 1.456, 17.569], [-8.721, 1.483, 17.51], [-4.047, 4.185, 17.556], [-8.738, 4.206, 17.54], [-9.463, 2.799, 19.738], [-4.771, 2.832, 19.867], [-4.771, 0.09, 19.877], [-9.501, 0.102, 19.77], [-2.41, 4.196, 19.736], [-7.126, 4.194, 19.763], [-2.425, 1.484, 19.748], [-7.11, 1.465, 19.733]]}}, {"contact_face": "(001)", "contact_strains_percent": [-0.3, -4.1], "area_angstrom2": 42.8, "formula": "Al20Ga23N40Pt31V9", "electron_barrier_eV": 2.03, "hole_barrier_eV": 2.15, "interface_energy_J_per_m2": 1.33, "rough_electron_barrier_at_the_opposite_face_eV": 3.21, "k_mesh": [6, 4, 1], "largest_force_eV_per_angstrom": 0.107, "relaxation_settled": true, "thickest_mixed_layer_angstrom": 0.0, "contact_atoms": 40, "contact_atoms_over_3.6_angstrom_from_the_semiconductors": 28, "structure_from_the_learned_potential": {"lattice_angstrom": [[0.0, 5.448, 0.0], [-7.864, -2.724, 0.0], [1.563, 0.389, 35.924]], "species": ["V", "Pt", "V", "V", "Pt", "Pt", "Pt", "Pt", "Pt", "Pt", "Pt", "Pt", "Ga", "Ga", "Ga", "N", "N", "N", "N", "N", "Al", "Al", "Al", "Al", "Al", "N", "N", "N", "N", "N", "Ga", "Ga", "Ga", "Ga", "Ga", "N", "N", "N", "N", "N", "Al", "Al", "Al", "Al", "Al", "N", "N", "N", "N", "N", "Ga", "Ga", "Ga", "Ga", "Ga", "N", "N", "N", "N", "N", "Al", "Al", "Al", "Al", "Al", "N", "N", "N", "N", "N", "Ga", "Ga", "Ga", "Ga", "Ga", "N", "N", "N", "N", "N", "Al", "Al", "Al", "Al", "Al", "N", "N", "N", "N", "N", "Ga", "Ga", "Ga", "Ga", "Ga", "Pt", "Pt", "Pt", "Pt", "Pt", "Pt", "Pt", "V", "V", "V", "Pt", "Pt", "Pt", "Pt", "Pt", "Pt", "Pt", "Pt", "Pt", "V", "V", "V", "Pt", "Pt", "Pt", "Pt", "Pt", "Pt"], "cartesian_positions_angstrom": [[-5.757, -0.977, -13.361], [-5.74, 1.748, -13.382], [-0.544, 4.472, -13.362], [-3.151, 1.726, -13.312], [-0.566, 1.748, -13.381], [-3.152, -0.993, -13.344], [-7.085, -2.337, -11.486], [-4.455, 3.099, -11.359], [-7.084, 0.388, -11.483], [-4.453, 0.36, -11.362], [-1.853, 0.358, -11.354], [-1.851, 3.096, -11.361], [-5.865, 1.754, -9.765], [-0.437, 1.753, -9.763], [-3.147, -1.13, -9.452], [-4.594, -0.914, -7.918], [-0.027, 1.803, -7.918], [-6.263, 1.803, -7.916], [-3.145, 1.843, -7.778], [-1.696, 4.533, -7.916], [-6.232, -0.051, -7.406], [-0.06, 5.396, -7.406], [-4.662, 2.738, -7.289], [-1.628, 2.737, -7.289], [-3.143, 0.105, -7.2], [-6.284, -0.015, -5.489], [-3.147, 0.009, -5.337], [-4.741, 2.735, -5.397], [-0.009, -0.016, -5.491], [-1.551, 2.733, -5.397], [-7.852, -0.923, -4.783], [-4.729, -0.905, -4.749], [-6.303, 1.802, -4.783], [-1.564, 4.542, -4.75], [-3.147, 1.842, -4.754], [-7.864, -0.908, -2.798], [-4.718, -0.908, -2.798], [-6.291, 1.816, -2.798], [-1.573, 4.54, -2.798], [-3.145, 1.816, -2.798], [-6.291, 0.0, -2.226], [-3.145, 0.0, -2.226], [-4.718, 2.724, -2.226], [0.0, 0.0, -2.226], [-1.573, 2.724, -2.226], [-6.291, 0.0, -0.334], [-3.145, 0.0, -0.334], [-4.718, 2.724, -0.334], [0.0, 0.0, -0.334], [-1.573, 2.724, -0.334], [-7.864, -0.908, 0.334], [-4.718, -0.908, 0.334], [-6.291, 1.816, 0.334], [-1.573, 4.54, 0.334], [-3.145, 1.816, 0.334], [-7.864, -0.908, 2.3], [-4.718, -0.908, 2.3], [-6.291, 1.816, 2.3], [-1.573, 4.54, 2.3], [-3.145, 1.816, 2.3], [-6.291, 0.0, 2.872], [-3.145, 0.0, 2.872], [-4.718, 2.724, 2.872], [0.0, 0.0, 2.872], [-1.573, 2.724, 2.872], [-6.292, 0.0, 4.772], [-3.145, 0.001, 4.77], [-4.719, 2.724, 4.773], [-0.003, 0.001, 4.77], [-1.574, 2.725, 4.77], [-7.866, -0.908, 5.426], [-4.716, -0.906, 5.424], [-6.295, 1.818, 5.424], [-1.574, 4.54, 5.427], [-3.144, 1.816, 5.426], [-1.572, 4.539, 7.399], [-4.71, -0.906, 7.397], [-6.298, 1.818, 7.397], [-3.142, 1.816, 7.399], [-0.003, 1.816, 7.4], [-6.289, -0.002, 7.943], [-4.72, 2.722, 7.942], [-0.01, 0.003, 7.962], [-3.135, 0.003, 7.962], [-1.573, 2.728, 7.966], [-6.281, -0.004, 9.844], [-4.729, 2.72, 9.842], [-0.022, 0.008, 9.877], [-3.125, 0.009, 9.877], [-1.573, 2.727, 9.877], [-6.317, 1.81, 10.499], [-4.692, -0.915, 10.501], [-3.158, 1.84, 10.556], [-7.852, -0.885, 10.557], [-1.574, 4.532, 10.615], [-3.027, 3.605, 12.79], [-5.607, -0.369, 12.847], [-0.144, 3.598, 12.795], [-5.424, 2.355, 12.854], [-0.104, 0.948, 12.991], [-3.066, 0.954, 12.993], [-1.587, -0.546, 14.624], [-1.582, 2.227, 14.599], [-6.808, 2.088, 14.795], [-4.23, -0.635, 14.795], [-5.52, 0.746, 16.481], [-2.913, 3.463, 16.572], [-0.258, 0.808, 16.566], [-5.52, -1.979, 16.478], [-2.917, 0.806, 16.566], [-0.263, 3.465, 16.574], [-6.812, 2.131, 18.547], [-4.228, -0.595, 18.546], [-1.589, 2.134, 18.577], [-1.587, -0.582, 18.589], [-6.842, -0.595, 18.57], [-4.195, 2.129, 18.572], [-0.279, 3.499, 20.553], [-5.52, -1.952, 20.559], [-2.897, 0.764, 20.556], [-0.279, 0.764, 20.557], [-5.519, 0.772, 20.56], [-2.897, 3.499, 20.554]]}, "structure_relaxed_in_r2scan": {"lattice_angstrom": [[0.0, 5.448, 0.0], [-7.864, -2.724, 0.0], [1.561, 0.416, 35.983]], "species": ["V", "Pt", "V", "V", "Pt", "Pt", "Pt", "Pt", "Pt", "Pt", "Pt", "Pt", "Ga", "Ga", "Ga", "N", "N", "N", "N", "N", "Al", "Al", "Al", "Al", "Al", "N", "N", "N", "N", "N", "Ga", "Ga", "Ga", "Ga", "Ga", "N", "N", "N", "N", "N", "Al", "Al", "Al", "Al", "Al", "N", "N", "N", "N", "N", "Ga", "Ga", "Ga", "Ga", "Ga", "N", "N", "N", "N", "N", "Al", "Al", "Al", "Al", "Al", "N", "N", "N", "N", "N", "Ga", "Ga", "Ga", "Ga", "Ga", "N", "N", "N", "N", "N", "Al", "Al", "Al", "Al", "Al", "N", "N", "N", "N", "N", "Ga", "Ga", "Ga", "Ga", "Ga", "Pt", "Pt", "Pt", "Pt", "Pt", "Pt", "Pt", "V", "V", "V", "Pt", "Pt", "Pt", "Pt", "Pt", "Pt", "Pt", "Pt", "Pt", "V", "V", "V", "Pt", "Pt", "Pt", "Pt", "Pt", "Pt"], "cartesian_positions_angstrom": [[-5.756, -0.97, -13.388], [-5.722, 1.751, -13.409], [-0.543, 4.468, -13.39], [-3.15, 1.726, -13.317], [-0.576, 1.75, -13.408], [-3.152, -0.992, -13.367], [-7.084, -2.333, -11.517], [-4.451, 3.099, -11.366], [-7.079, 0.392, -11.516], [-4.45, 0.361, -11.371], [-1.852, 0.368, -11.375], [-1.847, 3.106, -11.365], [-5.898, 1.766, -9.777], [-0.4, 1.766, -9.777], [-3.148, -1.15, -9.44], [-4.589, -0.916, -7.906], [-0.031, 1.804, -7.919], [-6.262, 1.804, -7.918], [-3.146, 1.84, -7.75], [-1.703, 4.531, -7.905], [-6.226, -0.053, -7.408], [-0.067, 5.395, -7.408], [-4.66, 2.735, -7.284], [-1.632, 2.735, -7.284], [-3.146, 0.102, -7.19], [-6.285, -0.014, -5.487], [-3.146, 0.007, -5.326], [-4.743, 2.732, -5.387], [-0.007, -0.014, -5.487], [-1.548, 2.733, -5.387], [-7.85, -0.924, -4.787], [-4.73, -0.906, -4.752], [-6.306, 1.801, -4.787], [-1.562, 4.542, -4.752], [-3.146, 1.841, -4.758], [-7.864, -0.908, -2.798], [-4.718, -0.908, -2.798], [-6.291, 1.816, -2.798], [-1.573, 4.54, -2.798], [-3.145, 1.816, -2.798], [-6.291, 0.0, -2.226], [-3.145, 0.0, -2.226], [-4.718, 2.724, -2.226], [0.0, 0.0, -2.226], [-1.573, 2.724, -2.226], [-6.291, 0.0, -0.334], [-3.145, 0.0, -0.334], [-4.718, 2.724, -0.334], [0.0, 0.0, -0.334], [-1.573, 2.724, -0.334], [-7.864, -0.908, 0.334], [-4.718, -0.908, 0.334], [-6.291, 1.816, 0.334], [-1.573, 4.54, 0.334], [-3.145, 1.816, 0.334], [-7.864, -0.908, 2.3], [-4.718, -0.908, 2.3], [-6.291, 1.816, 2.3], [-1.573, 4.54, 2.3], [-3.145, 1.816, 2.3], [-6.291, 0.0, 2.872], [-3.145, 0.0, 2.872], [-4.718, 2.724, 2.872], [0.0, 0.0, 2.872], [-1.573, 2.724, 2.872], [-6.29, -0.005, 4.771], [-3.145, -0.004, 4.768], [-4.718, 2.719, 4.771], [-0.001, -0.004, 4.768], [-1.573, 2.719, 4.769], [-7.864, -0.914, 5.427], [-4.715, -0.912, 5.427], [-6.294, 1.812, 5.426], [-1.573, 4.535, 5.425], [-3.144, 1.81, 5.427], [-1.573, 4.529, 7.386], [-4.711, -0.919, 7.393], [-6.297, 1.804, 7.393], [-3.143, 1.803, 7.391], [-0.001, 1.803, 7.391], [-6.289, -0.018, 7.952], [-4.72, 2.707, 7.952], [-0.01, -0.012, 7.968], [-3.134, -0.011, 7.969], [-1.572, 2.716, 7.965], [-6.277, -0.031, 9.848], [-4.73, 2.695, 9.847], [-0.022, -0.016, 9.871], [-3.12, -0.012, 9.873], [-1.572, 2.707, 9.855], [-6.324, 1.783, 10.517], [-4.68, -0.94, 10.52], [-3.146, 1.822, 10.577], [-7.862, -0.905, 10.574], [-1.571, 4.5, 10.615], [-3.06, 3.614, 12.813], [-5.622, -0.496, 12.846], [-0.116, 3.58, 12.838], [-5.415, 2.237, 12.855], [-0.14, 0.926, 12.955], [-3.038, 0.958, 12.975], [-1.589, -0.53, 14.626], [-1.581, 2.241, 14.602], [-6.809, 2.165, 14.826], [-4.236, -0.536, 14.828], [-5.529, 0.789, 16.501], [-2.916, 3.501, 16.534], [-0.252, 0.865, 16.54], [-5.513, -1.935, 16.496], [-2.924, 0.853, 16.553], [-0.263, 3.513, 16.555], [-6.812, 2.17, 18.555], [-4.23, -0.566, 18.556], [-1.59, 2.167, 18.558], [-1.589, -0.554, 18.596], [-6.84, -0.563, 18.583], [-4.202, 2.156, 18.582], [-0.282, 3.523, 20.558], [-5.521, -1.922, 20.59], [-2.896, 0.795, 20.563], [-0.282, 0.792, 20.548], [-5.52, 0.802, 20.57], [-2.898, 3.526, 20.538]]}}], "notes_on_the_results": {"notes": ["the search could add or remove atoms at the chemical potentials given, as if from a reservoir, and the interface energy includes what that gained; had the two crystals been their only source, with pure elements left over or the alloy's proportions shifted, the same cells would give 2.02 J/m², or less if those elements reacted in turn"]}, "run_times": ["structure search with the learned potential PET-MAD, 3 runs (123 to 176 atoms): 685 to 1,081 s each on 16 vCPUs (AMD EPYC).", "r²SCAN relaxation in our DFT code, 2 runs (123 to 153 atoms): 167 to 522 s each on 16 vCPUs (AMD EPYC).", "r²SCAN single point in our DFT code (153 atoms): 1,518 s on 16 vCPUs (AMD EPYC).", "r²SCAN single point in our DFT code (123 atoms): 150 s on 16 vCPUs (AMD EPYC)."]}